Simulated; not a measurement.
{"formula": "Ca2SnSe4", "space_group": "Cmmm", "property": "spin–orbit splittings at the band edges", "method": {"name": "r²SCAN with spin–orbit coupling", "program": "dft", "known_error": "In our tests on 11 semiconductors with no atom heavier than tellurium, r²SCAN's split-off energies were typically 5% under the measured ones (in Carrier and Wei, arXiv:cond-mat/0403409), while its gaps are usually too narrow, and its spin splittings have had only one test against measurement (Sakano et al., arXiv:1205.3005)."}, "notes": ["The bands, and so the gap, were made self-consistent with spin–orbit coupling, with no atom moved.", "The crystal has an inversion, which with time reversal keeps every level twofold, so no band's spins are split."], "caution": "Some of these results are doubtful; see the notes after them.", "values": {"r²SCAN_gap_without_the_coupling_eV": 0.74, "r²SCAN_gap_with_the_coupling_eV": 0.68, "valence_top_at": "Γ", "conduction_bottom_at": "Γ", "valence_spin_splitting_meV": 0, "valence_spin_splitting_coefficient_α_eV_Å": 0, "conduction_spin_splitting_meV": 0, "conduction_spin_splitting_coefficient_α_eV_Å": 0}, "structure": {"cell": {"a": 8.406, "b": 11.722, "c": 4.003}, "sites": [["Ca", "4e", 0.25, 0.25, 0], ["Sn", "2c", 0.5, 0, 0.5], ["Se", "4g", 0.275, 0, 0], ["Se", "4j", 0, 0.2662, 0.5]], "relaxed_in": "r²SCAN+rVV10", "starting_structure": "a calculated one, made by putting other elements into a structure from the Materials Project or the Crystallography Open Database and relaxing it with the learned potential PET-OMat"}, "ground_state": {"method": "r²SCAN+rVV10", "program": "dft", "energy_above_hull_meV_per_atom": 51, "magnetic_order": "none"}, "notes_on_the_results": {"notes": ["Without the coupling, the valence edge at Γ has three levels within 240 meV. With it, the second pair of levels there lies 159 meV lower than the first, and the third 434 meV lower. The closest fit to one threefold level has a split-off energy of 314 meV. That doesn't count as a value, since without the coupling another level lies only 181 meV beyond them, and may be among those pairs.", "Without the coupling, the conduction edge isn't a threefold level that lies clear of the other bands, so it gets no split-off energy.", "The remaining notes are on the crystal's structure and ground state.", "Another structure of this formula, one built by analogy with a form of Ca₂SiSe₄, in space group Pnma, lies 14 meV per atom below the crystal.", "At its size, the gap in r²SCAN+rVV10 is typically 20 to 40% too narrow, by our tests, and can be under half the real one."]}, "run_times": {"this_property": ["r²SCAN single point, 2 runs (7 atoms): 4 s (54 k-points) and 13 s (225 k-points) on 4 vCPUs (AMD EPYC).", "r²SCAN single point with band energies, 2 runs (7 atoms, 120 k-points): 9 s (bands at 4 k-points) and 22 s (bands at 124 k-points) on 4 vCPUs (AMD EPYC).", "r²SCAN+SOC single point with band energies (7 atoms, 80 k-points, with a search for the band edges over many further k-points): 11 s on 16 vCPUs (AMD EPYC).", "Together these used 6.1 vCPU-minutes."]}}